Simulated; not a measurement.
{"formula": "MoSeS", "space_group": "R3m", "property": "point defect", "of": {"defect": "F on S's site"}, "method": {"name": "HSE06 supercell at one k-point, with the atoms held where r²SCAN+rVV10 left them after a search in PBEsol, and corrected for its size", "program": "VASP 6.6.1, with our DFT code for the band gap and the permittivities, our DFT code for the step to the valence-band top, and pydefect 0.10.1 for the correction", "known_error": "Twenty donors' levels were 0.13 eV from measured ones on average, but the eight deeper than 0.1 eV were 0.3 off and the worst 1.2. Any check of this hybrid's levels against measurement, here or in the notes, used r²SCAN's step from the supercell's highest filled level to the valence-band top. None was repeated with the hybrid's own step, which is used here. That step is calculated in our DFT code, and is taken to be the same in VASP."}, "notes": ["Charges from +1 to −1 were calculated, in a supercell of 48 atoms whose images lie 9.8 Å apart. There, at one mean-value k-point, away from Γ, VASP relaxed eight defect structures with PBEsol, and then, with r²SCAN+rVV10, the best at each charge that the defect held. A relaxation stops, often at its first step in the second functional, once it is predicted to gain under 4 meV more in the first or 8 meV in the second, and that gain is counted. One that runs out of steps may have up to 50 meV left. The size correction (after Kumagai and Oba) uses a static permittivity of 6.6 to 16.0 by axis.", "Only the nearest neighbours are listed, so longer bonds may be left out."], "caution": "Some of these results are doubtful; see the notes after them.", "values": {"host_band_gap_eV": 1.38, "stable_charges": [1, 0, -1], "transition_levels": [{"charges": "+1/0", "above_valence_band_eV": 0.68, "below_conduction_band_eV": 0.69}, {"charges": "0/-1", "above_valence_band_eV": 1.37, "below_conduction_band_eV": 0.01}]}, "structure": {"cell": {"a": 3.241, "c": 19.07}, "sites": [["Mo", "3a", 0, 0, 0], ["Se", "3a", 0, 0, 0.2447], ["S", "3a", 0, 0, 0.4131]], "relaxed_in": "r²SCAN+rVV10", "starting_structure": "a calculated one from the Open Quantum Materials Database"}, "ground_state": {"method": "r²SCAN+rVV10", "program": "our DFT code", "energy_above_hull_meV_per_atom": 7, "magnetic_order": "none"}, "notes_on_the_results": {"notes": ["VASP then ran HSE06 on four of the defect's structures and on the perfect cell, with the atoms held. Those are the states that were stable in r²SCAN or might become so, and the hybrid hasn't tested any other charge. The valence-band top is the perfect cell's highest level, moved by HSE06's own step from its k-point to the true top, and the gap of 1.4 eV is HSE06's by our DFT code. The step from the perfect cell's highest filled level to the valence-band top is 0.53 eV, by two HSE06 runs in our DFT code on r²SCAN+rVV10's structures: the perfect supercell at its one k-point, and the crystal's own cell on a k-mesh. Having only one k-point shifts that level, usually downwards through the exact exchange, and counting the step from it cancels that error.", "As the Fermi level rises through the gap, the defect's charge goes from +1 to 0, then −1. (+1/0) lies 0.68 eV above the valence-band top and 0.69 eV below the conduction-band bottom. (0/−1) lies 1.37 eV above the valence-band top and 0.01 eV below the conduction-band bottom.", "Counting from the valence-band top, the study from r²SCAN+rVV10's energies, in the same gap, has (+1/0) at 0.78 eV; (0/−1) at 1.28 eV.", "At a charge of +1, it has 3 Mo at 2.23 Å, where S had 3 Mo at 2.41 Å, and lies 0.3 Å off the site. At a charge of 0, with one unpaired electron and 67% of the atoms' spin on one Mo, it has 2 Mo at 2.17 Å, where S had 3 Mo at 2.41 Å (of which 1 Mo is now 2.70 Å away), and lies 0.4 Å off the site. At a charge of −1, it has 2 Mo at 2.18 Å, where S had 3 Mo at 2.41 Å (of which 1 Mo is now 2.98 Å away), and lies 0.5 Å off the site.", "The level (0/−1) lies so near the conduction-band bottom that the charge −1 may not be stable.", "The remaining notes are on the crystal's structure and ground state.", "At its size, the gap in r²SCAN+rVV10 is typically 20 to 40% too narrow, by our tests, and can be under half the real one."]}, "run_times": {"this_property": ["Our DFT code, r²SCAN single point, 2 runs (3 atoms): 3 s (196 k-points) and 4 s (722 k-points) on 4 vCPUs (AMD EPYC).", "Our DFT code, r²SCAN single point with band energies, 3 runs (3 atoms): from 4 s (196 k-points, bands at 37 k-points) to 6 s (432 k-points, bands at 4 k-points) on 4 vCPUs (AMD EPYC), summing to 16 s.", "Our DFT code, HSE06 single point with band energies (3 atoms, 432 k-points, bands at 3 k-points): 39 s on 16 vCPUs (AMD EPYC).", "Our DFT code, r²SCAN DFPT Γ-point phonons, permittivity and Born charges with their ground state (3 atoms, 338 k-points, further k-points of its own for the field's response): 28 s on 4 vCPUs (AMD EPYC).", "pydefect, finite-size charge corrections, 12 runs: 2 to 3 s each on 4 vCPUs, summing to 32 s.", "Our DFT code, HSE06 single point of the perfect supercell for the step to the valence-band top (48 atoms, 1 k-point): 25 s on 16 vCPUs (Intel Xeon).", "Our DFT code, HSE06 single point with band edges for the step to the valence-band top (3 atoms, 324 k-points): 15 s on 16 vCPUs (Intel Xeon).", "Its runs, timed or not, include those on the perfect crystal, and the semilocal search for the defect's structures."]}}